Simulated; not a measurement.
{"formula": "BaBeO2", "space_group": "P3_121", "property": "refractive index and optical absorption", "method": {"name": "r²SCAN by independent particles, moved to HSE06's gap, without excitons, local fields, phonons or spin–orbit coupling", "program": "dft", "known_error": "In our tests on 54 crystals with direct gaps over 1.2 eV, it missed the refractive index measured below the gap by 3% on average, while Abbe numbers were about a quarter too high, and absorption near the edge was often only half the measured."}, "notes": ["The onsets rest on HSE06's gap, which is too narrow in such oxides, and leave out excitons, which lower a real edge and so take back some of that error: little of it in MgO, and more than all of it in cubic Li₂O.", "Coordinates of k are in the reciprocal axes of the conventional cell.", "The remaining notes are on the crystal's structure and ground state.", "The gap in r²SCAN is typically 20 to 30% too narrow, by our tests."], "structure": {"cell": {"a": 5.492, "c": 6.398}, "sites": [["Ba", "3a", 0.3459, 0, "1/3"], ["Be", "3b", 0.4239, 0, "5/6"], ["O", "6c", 0.1857, 0.749, 0.9621]], "relaxed_in": "r²SCAN", "starting_structure": "a guess, made by putting other elements into another crystal's structure, and relaxing or resizing it with learned potentials"}, "values": {"refractive_index_at_long_wavelengths": 1.84, "electronic_permittivity": 3.39, "refractive_index_at_589_nm": 1.86, "refractive_index_at_589_nm_by_polarisation": {"across c": 1.86, "along c": 1.88}, "birefringence_at_long_wavelengths": 0.027, "birefringence_at_589_nm": 0.029, "abbe_number": 51, "onset_of_direct_absorption_at_1_per_μm_eV": 6.06, "onset_above_band_gap_eV": 0.26, "onset_of_direct_absorption_at_10_per_μm_eV": 6.53, "direct_absorption_at_589_nm_per_μm": 0, "efficiency_of_an_ideal_solar_cell_0.5_μm_thick_by_direct_absorption_percent": 0.0}, "ground_state": {"method": "r²SCAN", "program": "dft", "energy_above_hull_meV_per_atom": 160, "magnetic_order": "none"}, "notes_on_the_results": {"notes": ["Every transition is moved up by 1.05 eV, which makes the least direct gap 5.86 eV, as in HSE06. The band gap in HSE06 is 5.80 eV, and without phonons nothing is absorbed between the two.", "The transition across r²SCAN's least direct gap, at a point near k = (0.12, 0, 0.43), is weak: its Kane energy 2|p|²/m is 0.01 eV, as a mean over polarisations (0.01 across c and 0.02 along c). The first transition at that point whose mean Kane energy is 1 eV or more lies 2.59 eV higher.", "The polarisations' onsets lie close together: their spread, from where one reaches 1 per μm to where all do, is 0.08 eV.", "Up to 13 eV, the mean ε₂, smoothed by 0.1 eV, has peaks of 4.4 at 9.2 eV and 4.6 at 11.4 eV.", "The remaining notes are on the crystal's structure and ground state.", "The crystal lies 160 meV per atom above another structure of this formula, one from our own calculations in space group Cmce."]}, "run_times": {"this_property": ["HSE06 single point with band energies (12 atoms, 36 k-points, bands at 5 k-points): 20 s on 16 vCPUs (Intel Xeon).", "r²SCAN single point with independent-particle optics (12 atoms, 5×5×5 k-mesh, 88 bands, k·p interpolation between the k-points): 43 s on 4 vCPUs (Intel Xeon).", "r²SCAN single point with independent-particle optics (12 atoms, 5×5×5 k-mesh, 1 k-point for the optics, 39 empty bands): 18 s on 4 vCPUs (Intel Xeon).", "Together these used 9.4 vCPU-minutes."]}}